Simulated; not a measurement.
{"formula": "KCeNiS3", "space_group": "Cmcm", "property": "effective masses", "method": {"name": "r²SCAN without spin–orbit coupling or phonons, as the bare bands' conductivity masses, averaged over each edge's carriers at 300 K", "program": "The DFT code and BoltzTraP2 26.3.1"}, "notes": ["A carrier's mass is the harmonic mean over directions.", "The distance to the next band is the least at one k-point, among the states within 0.1 eV of the edge.", "A density-of-states mass is that of one band with both spins which would hold as many carriers.", "The moments are held in their order, which a real crystal may have lost at 300 K. Another order, even of nearly the same energy, can halve or double a heavy mass.", "Values are capped at 50 mₑ. A heavier mass is only rough, and the interpolation's noise can make it far too light.", "Coordinates of k are in the reciprocal axes of the conventional cell.", "The remaining notes are on the crystal's structure and ground state.", "r²SCAN leaves the 4f electron of trivalent Ce at the Fermi level, which can make an insulator a metal. A partly filled 4f shell has several states in r²SCAN, and a calculation can end in one that is up to 0.1 eV per atom above the lowest.", "r²SCAN's large moments can open a gap in a chalcogenide or pnictide of Fe, Co or Ni that is really a metal, as FeSe is, though a real gap may also be over twice as wide.", "r²SCAN can choose the wrong magnetic order, or give one to a crystal that really has none."], "caution": "Some of these results are doubtful; see the notes after them.", "structure": {"cell": {"a": 4.035, "b": 13.584, "c": 10.593}, "sites": [["K", "4c", 0, 0.2589, 0.25], ["Ce", "4a", 0, 0, 0], ["Ni", "4c", 0, 0.5348, 0.25], ["S", "4c", 0, 0.9471, 0.25], ["S", "8f", 0, 0.3749, 0.5706]], "relaxed_in": "r²SCAN", "starting_structure": "a calculated one from the Alexandria database"}, "values": {"electron_mass_mₑ": 5.9, "electron_masses_by_direction_mₑ": {"along a": 2.7, "along c": 8.2, "along b": "over 50"}, "electron_density_of_states_mass_mₑ": 6.3, "effective_density_of_conduction_states_at_300_K_per_cm3": 4e+20, "conduction_bottom_at": "zone-boundary point k = (0.5, 0.5, 0)", "distance_to_the_next_conduction_band_of_its_spin_eV": 0.0, "distance_to_the_conduction_bottom_of_the_other_spin_eV": 0.41, "hole_mass_mₑ": 4.3, "hole_masses_by_direction_mₑ": {"along a": 1.8, "along c": 9.0, "along b": "over 50"}, "hole_density_of_states_mass_mₑ": 4.9, "effective_density_of_valence_states_at_300_K_per_cm3": 2.7e+20, "valence_top_at": "zone-boundary point k = (0, 1, 0)", "distance_to_the_next_valence_band_of_its_spin_eV": 0.0, "distance_to_the_valence_top_of_the_other_spin_eV": 0.42}, "ground_state": {"method": "r²SCAN", "program": "dft", "energy_above_hull_meV_per_atom": 40, "magnetic_order": "ferromagnetic", "kind_of_order_is_decided_in_this_method": false}, "notes_on_the_results": {"notes": ["Electrons, whose edge lies at the zone-boundary point k = (0.5, 0.5, 0): 2.72 mₑ along a, 8.18 along c and 70 along b, with a harmonic mean of 5.95. Their density-of-states mass, that of one band with both spins which would hold as many carriers as all their valleys do, is 6.30 mₑ. At the edge's own wavevector, the next band of its spin lies 0.18 eV higher. Among the states within 0.1 eV of the edge, that vertical distance falls to zero. The other spin's edge lies about 0.41 eV higher.", "Holes, whose edge lies at the zone-boundary point k = (0, 1, 0): 1.77 mₑ along a, 8.96 along c and 70 along b, with a harmonic mean of 4.34. Their density-of-states mass, that of one band with both spins which would hold as many carriers as all their valleys do, is 4.85 mₑ. At the edge's own wavevector, the next band of its spin lies 0.06 eV lower. Among the states within 0.1 eV of the edge, that vertical distance falls to zero. The other spin's edge lies about 0.42 eV lower.", "HSE06 puts the valence top at Γ, so the holes' masses may differ from these.", "The gap of these bands, 0.20 eV, is well under HSE06's, 1.14, but HSE06 can overstate the gaps of such compounds, so either may be the nearer.", "The real crystal may be a metal, without these band edges.", "The conduction band may be cerium's 4f, which r²SCAN misplaces.", "The remaining notes are on the crystal's structure and ground state.", "The magnetic order is undecided, since the lowest states are too close to rank with confidence.", "Its Ce comes out tetravalent, with no moment, which is doubtful in a compound without N, O, F or Cl: in our tests Ce was trivalent in all 30 such compounds that had a gap and a measured structure, though most of their formulas ask for that. So the real crystal, if it exists, may have moments on Ce, and then a narrower gap or none, whatever the method's usual error."], "on_the_method": {"known_error": "We have no test on magnets or on bands as narrow as its electrons' and holes', whose masses depend strongly on the functional, and whose real carriers often hop as small polarons."}}, "run_times": {"this_property": ["r²SCAN single point with band energies, 6 runs (12 atoms, 144 k-points, spin-polarised): from 20 s (bands at 48 k-points) to 60 s (bands at 320 k-points) on 16 vCPUs, summing to 3.5 min.", "BoltzTraP2, band interpolation and Boltzmann transport (12 atoms, 24 bands, 570 irreducible k-points): 35 s on 4 vCPUs (AMD EPYC).", "Together these used 59 vCPU-minutes."]}}